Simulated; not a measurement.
{"material": "amorphous Hf₉₅Y₅ oxide", "family": "amorphous high-κ oxides", "design": {"base": "Hf", "second": "Y", "second_percent": 5, "third": null, "third_percent": 0, "fourth": null, "fourth_percent": 0, "nitrogen": 0}, "nominal_atomic_percent": {"Hf": 31.93, "O": 66.39, "Y": 1.68}, "method": "The learned potential PET-MAD-S 1.6 cooled 6 melts of about 101 atoms (starting temperature 4300 to 4500 K) at 95 to 300 K/ps, with its pressure corrected to DFT's, to 45% of their starting temperature, and then to 300 K in a few ps. r²SCAN+rVV10 then relaxed each glass's atoms and volume at 0 K. Springs kept the hot anions from pairing. So fast a quench leaves more disorder than a real glass has, and the composition may really crystallise or unmix. VASP then calculated the cells in r²SCAN+rVV10 at one k-point, without spin. A cell counts as relaxed if no force is over 0.15 eV/Å. A learned potential proposes how the ions follow a strain or a field, and directions in which it slides are pinned. That can leave one cell's modulus a fifth too high. The moduli are Voigt's averages, an upper bound. Neighbours are counted within 1.32 times the cation's usual distance to its three nearest anions, and their means are over the cations. The mean bond length averages each kind of bond's median. The formation energy is from the elements' crystals and molecules, whose runs had their own cutoff and k-meshes, with no correction. The electrons' responses are plain r²SCAN's. The spectrum is of independent electrons on a finer mesh, with the empty bands raised by HSE06's shift. Tauc's line is fitted where α is 30,000 to 200,000 per cm, and no gap is given where it ends well below the cells' lowest transitions. The index is at 633 nm, from ε∞ in a finite field, with that spectrum's dispersion.", "check_against_measurements": {"summary": "Against measurements on dense films and bulk glasses of oxides and oxynitrides, this method's mean error, and its root-mean-square error in a change, were: density 1% low and 5% (45 cases); Young's modulus 18% low and 21% (29 cases); index 1% high and 3% (34 cases); dielectric constant κ 3% low and 37% (76 cases); Tauc gap 13% low and 23% (31 cases, and 1 with no value). Over amorphous materials of all sorts, they were 1% high and 2% for 50 bond lengths, and 1% high and 13% for 53 coordination numbers. No formation energy or thermal conductivity was compared.", "properties": {"density": {"bar": "met", "least_change_taken_as_resolved": "12%"}, "Young's modulus": {"bar": "missed, with an error in a change of 21% (23% among films), against a bar of 11% and 64% for predicting no change", "least_change_taken_as_resolved": "26%"}, "refractive index": {"bar": "missed, with an error in a change of 4.1% among films, against a bar of 3.5% and 19% for predicting no change", "least_change_taken_as_resolved": "7%"}, "dielectric constant κ": {"bar": "missed, with an error in a change of 37% (45% among films), against a bar of 15% and 90% for predicting no change", "least_change_taken_as_resolved": "57%"}, "Tauc gap": {"bar": "missed, with an error in a change of 23%, against a bar of 9% and 39% for predicting no change", "least_change_taken_as_resolved": "26%"}, "mean bond length": {"bar": "missed, with an error in a change of 2.7% among films, against a bar of 2% and 22% for predicting no change", "least_change_taken_as_resolved": "4%"}, "mean coordination number": {"bar": "missed, with an error in a change of 13% (15% among films), against a bar of 10% and 69% for predicting no change", "least_change_taken_as_resolved": "17%"}}}, "density_g_per_cm3": {"mean": 9.208, "standard_error": 0.043, "cells": 6}, "youngs_modulus_gpa": {"mean": 139.138, "standard_error": 6.528, "cells": 6}, "refractive_index": {"mean": 2.078, "standard_error": 0.005, "cells": 4}, "static_dielectric_constant": {"mean": 18.192, "standard_error": 0.239, "cells": 4}, "tauc_gap_ev": {"mean": 5.51, "standard_error": 0.035, "cells": 4}, "mean_coordination": {"mean": 6.394, "standard_error": 0.029, "cells": 6}, "mean_bond_length_angstrom": {"mean": 2.112, "standard_error": 0.004, "cells": 6}, "formation_energy_ev_per_atom": {"mean": -3.731, "standard_error": 0.008, "cells": 6}, "reuss_lower_bound_on_youngs_modulus_gpa": 119.191, "neighbours": {"Hf": {"O": {"number": 6.358, "median_distance_angstrom": 2.099}}, "O": {"Hf": {"number": 3.06, "median_distance_angstrom": 2.099}, "Y": {"number": 0.177, "median_distance_angstrom": 2.326}}, "Y": {"O": {"number": 7.1, "median_distance_angstrom": 2.326}}}, "spectrum": {"note": "Near and below the gap it includes the defect states that so fast a quench leaves.", "photon_energy_ev": [4.5, 5.0, 5.5, 6.0, 6.5, 7.0, 7.5, 8.0, 8.5], "epsilon_2": [0.0, 0.0, 0.034, 0.341, 1.204, 2.745, 4.277, 5.245, 5.524]}, "notes_on_the_results": {"remarks": ["3 of the 6 melts showed Bragg peaks at first, and ended amorphous only when cooled again, faster.", "HSE06's highest filled and lowest empty levels at Γ, which may be a defect's, lie 5.60, 5.13, 5.21, 5.38 eV apart in the cells. It puts the six levels on each side of the gap 1.10 eV further apart, on average, than r²SCAN does.", "Tauc's line is fitted to the cells' mean r²SCAN spectrum of independent electrons, raised by that much, where α is 30,000 to 200,000 cm⁻¹. α first reaches 10,000 cm⁻¹ at 5.70 eV and 100,000 cm⁻¹ at 6.35 eV.", "The cells' own indices are 2.074, 2.084, 2.089, 2.066, and those cells' mean density is 9.178 g/cm³."]}, "run_times": ["melt and quench on the learned potential PET-MAD-S 1.6 (with VASP's single points, to correct its pressure), 5 runs (101 atoms): 8,477 to 12,310 s each on 4 vCPUs (AMD EPYC).", "r²SCAN+rVV10 relaxation in VASP, 6 runs (99 to 101 atoms): 269 to 2,681 s each on 16 vCPUs (AMD EPYC, Intel Xeon).", "r²SCAN response to a field in VASP, 4 runs (101 atoms): 1,623 to 1,997 s each on 16 vCPUs (AMD EPYC).", "r²SCAN+rVV10 force constants in VASP, 4 runs (101 atoms): 537 to 1,081 s each on 16 vCPUs (AMD EPYC, Intel Xeon).", "r²SCAN+rVV10 elastic constants in VASP, 6 runs (99 to 101 atoms): 896 to 1,448 s each on 16 vCPUs (AMD EPYC, Intel Xeon).", "HSE06 levels in VASP, 4 runs (101 atoms): 305 to 379 s each on 16 vCPUs (AMD EPYC).", "r²SCAN optical spectrum in VASP, 4 runs (101 atoms): 594 to 1,017 s each on 16 vCPUs (AMD EPYC).", "melt and quench on the learned potential PET-MAD-S 1.6 (99 atoms): 3,084 s on 4 vCPUs (Intel Xeon)."]}